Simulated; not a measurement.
{"what": "The passage of one Ir atom through monolayer 1H-MoS₂ with no defect, at 4% biaxial tension.", "series": ["Metals through monolayer 1H-MoS₂ with no defect, at 4% biaxial tension (the metal changes)", "Ir through monolayer 1H-MoS₂ with no defect, under biaxial tension (the strain changes)"], "method": "Plane-wave PAW DFT in our DFT code, with a smooth cutoff about 570 eV, Gaussian smearing of 0.01 eV, a dipole correction and a search for lower electronic states at each minimum and top. Structures, and every value that names no other method, are from r²SCAN+rVV10 on Γ alone, at its own lattice constant. The values of HSE06+rVV10, rev-vdW-DF2, RPBE are single points at those structures, and not their own minima or saddles. HSE06's rVV10 has our DFT code's own fitted damping. RPBE has no dispersion. Each value under energies includes the change that r²SCAN+rVV10 gave on a Γ-centred 3×3 k-mesh. The periodic cell is neutral, with one guest, and the sheet free-standing, with no substrate, metal film or field. Energies are static, with no zero-point or thermal terms, and with collinear spin and no spin–orbit coupling.", "search": "The learned potential PET-MAD-S 1.6 proposed the structures: it dropped the atom on up to ten spots of each face (or of one, where they're alike) and put it at 16 random places in the sheet, all within 2.5 Å of the cell's middle, and relaxed 9 ways through, of which 2 had their minima relaxed in DFT. The minima and tops given here were then relaxed in r²SCAN+rVV10, with every atom free and the cell fixed, the tops by a climbing elastic band. The atom was also dropped on any of the usual sites that those lacked in r²SCAN+rVV10 itself. The path is the lowest over all those hops, which may be joined through copies by symmetry. Hops that looked far lower than the highest weren't climbed. No path was tried on which the atom stays behind in place of one of the sheet's, so a lower route may exist. The landings and the path were chosen on the coarser k-mesh. In choosing the deepest minimum, one more within 0.15 eV of the lowest was also compared on the finer one.", "lab_check": "The barriers are unchecked, as we found no measured one for a metal's passage through a known opening. Against related measurements, mostly on supported sheets or bulk crystals, r²SCAN+rVV10 missed two of our marks. Taking a top under the free atom's energy plus 0.3 eV as passable, it gave 4 of 5 reported outcomes (3 of them inferred with DFT's help), but not the only one that was blocked, Au at bilayer silica. For K on graphene it gave a binding 46% (0.46 eV) stronger, and a height just over 7% lower, than those on graphite, against marks of 25% and 7%. It met our marks on 6 bond lengths in graphene's holes (1.2% off on average; 4 are EXAFS fits of N-doped carbon powders) and on adatoms' sites and magnetism (5 of 6 right, but not Co's site).", "known_errors": "The search can miss a lower path or minimum. A second one, with other random starts and twice the effort, moved 5 of 58 random cases' barriers by over 0.1 eV: one down by 0.4 eV (53%), and four up by 8 to 14%. Another learned potential led DFT to a barrier over 0.1 eV lower in 2 of 27 (by 4 to 5%), and to such a deeper minimum in 1 of 28 (by 7% of its binding). Cells about twice as large moved 10 barriers by 0.05 eV on average (1.5% of their mean, but 45% of the smallest), and their binding energies by up to 7%, though the cases that depend most on the k-mesh weren't among them. In 4 cases VASP, on the same structures, differed by up to 0.02 eV in the barrier (at most 8%) and up to 0.13 eV in the binding energy (29% of that one).", "definitions": "A minimum counts if the guest has pulled none of the sheet's atoms from its place, or else only where no other was found. A landing is the lowest such one that an atom dropped from that side relaxed into, which can lie within the sheet, or at which the proposed paths stopped at over 2.1 Å from the middle on that side, if the way from there has the same top. A barrier is the path's top over that landing, so it leaves out the energy to get away again afterwards. The binding energy is the free atom's and the empty sheet's, less that of the deepest minimum that counts, which needn't lie on the path. A height is over the sheet's middle plane, as that lies about the atom. The solid metal is fcc Ir.", "empty_sheet": {"cell": "Mo27S54", "unstrained_lattice_constant_A": 3.172, "faces_are_alike": true, "widest_straight_channel_radius_to_the_nuclei_A": 1.9, "cell_moment_muB": {"r²SCAN+rVV10": 0.0, "HSE06+rVV10": 0.0, "rev-vdW-DF2": 0.0, "RPBE": 0.0}, "highest_filled_and_lowest_empty_level_from_the_upper_vacuum_eV": {"r²SCAN+rVV10": [-5.91, -5.02], "HSE06+rVV10": [-6.21, -4.96]}}, "free_atom_moment_muB": {"r²SCAN+rVV10": 3.0, "HSE06+rVV10": 3.0, "rev-vdW-DF2": 3.0, "RPBE": 3.0}, "outcome": "A trap lies on the path, out of which the atom has to climb about 1.3 eV in r²SCAN+rVV10, more than the barrier from above.", "energies": {"barrier_from_above_eV": {"r²SCAN+rVV10": 0.92, "HSE06+rVV10": 0.76, "rev-vdW-DF2": 1.0, "RPBE": 1.2}, "binding_energy_eV": {"r²SCAN+rVV10": 3.89, "HSE06+rVV10": 3.86, "rev-vdW-DF2": 4.06, "RPBE": 2.82}, "top_over_the_free_atom_eV": {"r²SCAN+rVV10": -2.54, "HSE06+rVV10": -2.51, "rev-vdW-DF2": -2.73, "RPBE": -1.51}, "top_over_the_deepest_minimum_eV": {"r²SCAN+rVV10": 1.35, "HSE06+rVV10": 1.34, "rev-vdW-DF2": 1.33, "RPBE": 1.31}, "deepest_minimum_over_the_solid_metal_eV": {"r²SCAN+rVV10": 3.69}, "top_over_the_solid_metal_eV": {"r²SCAN+rVV10": 5.04}}, "agreement": {"barrier_from_above": "The 4 functionals span 0.44 eV (48% of r²SCAN+rVV10's value), and agree on the sign.", "binding_energy": "The 4 functionals span 1.24 eV (32% of r²SCAN+rVV10's value), and agree on the sign.", "top_over_the_free_atom": "The 4 functionals span 1.22 eV (48% of r²SCAN+rVV10's value), and agree on the sign."}, "landing_from_above": {"height_A": 2.59, "nearest_neighbours_A": {"S": [2.22, 2.25, 2.25], "Mo": [2.63]}, "guest_hirshfeld_moment_muB": 0.48, "guest_bader_charge_e": 0.18, "largest_move_of_a_sheet_atom_A": 0.2, "cell_moment_muB": {"r²SCAN+rVV10": 1.0, "HSE06+rVV10": 1.0, "rev-vdW-DF2": 1.0, "RPBE": 1.0}, "highest_filled_and_lowest_empty_level_from_the_upper_vacuum_eV": {"r²SCAN+rVV10": [-5.62, -5.29], "HSE06+rVV10": [-5.88, -5.0]}}, "deepest_minimum": {"height_A": 1.34, "nearest_neighbours_A": {"Mo": [2.22, 2.81, 2.81], "S": [2.26, 2.26, 2.65]}, "guest_hirshfeld_moment_muB": 0.23, "guest_bader_charge_e": -0.07, "sheet_bonds_opened": ["Mo–S from 2.44 to 3.37 Å", "Mo–S from 2.44 to 3.37 Å"], "largest_move_of_a_sheet_atom_A": 0.73, "cell_moment_muB": {"r²SCAN+rVV10": 1.0, "HSE06+rVV10": 1.0, "rev-vdW-DF2": 1.0, "RPBE": 1.0}, "highest_filled_and_lowest_empty_level_from_the_upper_vacuum_eV": {"r²SCAN+rVV10": [-5.73, -5.17], "HSE06+rVV10": [-6.1, -5.01]}}, "top_of_the_path": {"height_A": 1.08, "nearest_neighbours_A": {"Mo": [2.24], "S": [2.3, 2.33, 2.33]}, "guest_hirshfeld_moment_muB": 0.03, "guest_bader_charge_e": 0.09, "sheet_bonds_opened": ["Mo–S from 2.44 to 2.96 Å", "Mo–S from 2.44 to 2.96 Å", "Mo–S from 2.44 to 4.36 Å"], "largest_move_of_a_sheet_atom_A": 1.27, "cell_moment_muB": {"r²SCAN+rVV10": 1.0, "HSE06+rVV10": 1.0, "rev-vdW-DF2": 1.0, "RPBE": 1.0}, "highest_filled_and_lowest_empty_level_from_the_upper_vacuum_eV": {"r²SCAN+rVV10": [-5.7, -5.37], "HSE06+rVV10": [-6.0, -5.28]}, "energy_of_bending_the_sheet_alone_eV": 5.86}, "path": {"about": "From above to below, in r²SCAN+rVV10, without the finer mesh. Energies count from the landing from above, and the images' include the smearing's entropy.", "steps": [{"minimum_eV": 0.0, "height_A": 2.59, "nearest_neighbours_A": {"S": [2.22, 2.25, 2.25], "Mo": [2.63]}}, {"hop": "climbed", "top_eV": 0.83, "images_height_A": [2.59, 2.13, 1.44, 1.68, 1.08, 0.59], "images_eV": [0.0, 0.29, -0.35, 0.34, 0.83, 0.36], "images_cell_moment_muB": [1.0, 1.0, 1.0, 1.0, 1.0, 1.0], "its_dips_relaxed": [{"minimum_eV": -0.48, "height_A": 1.34, "nearest_neighbours_A": {"Mo": [2.22, 2.81, 2.81], "S": [2.26, 2.26, 2.65]}}]}, {"minimum_eV": 0.36, "height_A": 0.59, "nearest_neighbours_A": {"S": [2.28, 2.34, 2.46, 2.46], "Mo": [2.31, 2.9, 2.9]}}, {"hop": "climbed", "top_eV": 0.73, "images_height_A": [0.59, 0.55, 0.43, 0.16, 0.0], "images_eV": [0.36, 0.45, 0.73, -0.12, -0.41], "images_cell_moment_muB": [1.0, 1.0, 1.0, 1.0, 1.0]}, {"minimum_eV": -0.41, "height_A": 0.0, "nearest_neighbours_A": {"S": [2.29, 2.29, 2.44, 2.44], "Mo": [2.41, 2.71, 2.73]}}, {"hop": "a copy of another by symmetry", "top_eV": 0.73, "images_height_A": [-0.0, -0.16, -0.43, -0.55, -0.59], "images_eV": [-0.41, -0.12, 0.73, 0.45, 0.36], "images_cell_moment_muB": [1.0, 1.0, 1.0, 1.0, 1.0]}, {"minimum_eV": 0.36, "height_A": -0.59, "nearest_neighbours_A": {"S": [2.28, 2.34, 2.46, 2.46], "Mo": [2.31, 2.9, 2.9]}}, {"hop": "a copy of another by symmetry", "top_eV": 0.83, "images_height_A": [-0.59, -1.08, -1.68, -1.44, -2.13, -2.59], "images_eV": [0.36, 0.83, 0.34, -0.35, 0.29, 0.0], "images_cell_moment_muB": [1.0, 1.0, 1.0, 1.0, 1.0, 1.0], "its_dips_relaxed": [{"minimum_eV": -0.48, "height_A": -1.34, "nearest_neighbours_A": {"Mo": [2.22, 2.81, 2.81], "S": [2.26, 2.26, 2.65]}}]}, {"minimum_eV": 0.0, "height_A": -2.59, "nearest_neighbours_A": {"S": [2.22, 2.25, 2.25], "Mo": [2.63]}}], "higher_paths_tops_eV": [0.93, 0.93]}, "structures": {"about": "Cartesian positions in Å, from r²SCAN+rVV10, of the guest and of 24 of the sheet's atoms about its way.", "cell": [[14.847, 8.572, 0.0], [-14.847, 8.572, 0.0], [0.0, 0.0, 17.0]], "empty": ["Mo 3.30 1.90 0.00", "S -3.30 3.81 1.52", "S -3.30 3.81 -1.52", "Mo 0.00 1.90 0.00", "S 1.65 0.95 1.52", "S 1.65 0.95 -1.52", "Mo -1.65 4.76 0.00", "S 0.00 3.81 1.52", "S 0.00 3.81 -1.52", "Mo 1.65 4.76 0.00", "S 3.30 3.81 1.52", "S 3.30 3.81 -1.52", "Mo 0.00 -3.81 0.00", "Mo -1.65 -0.95 0.00", "S 0.00 -1.90 1.52", "S 0.00 -1.90 -1.52", "Mo 1.65 -0.95 0.00", "S 3.30 -1.91 1.52", "S 3.30 -1.91 -1.52", "S -3.30 -1.90 1.52", "S -3.30 -1.90 -1.52", "Mo -3.30 1.91 0.00", "S -1.65 0.95 1.52", "S -1.65 0.95 -1.52"], "landing_from_above": ["Ir -0.02 1.89 2.61", "Mo 3.32 1.90 0.01", "S -3.31 3.83 1.52", "S -3.31 3.81 -1.52", "Mo 0.04 1.93 -0.02", "S 1.70 0.89 1.56", "S 1.66 0.94 -1.50", "Mo -1.69 4.79 -0.01", "S -0.03 3.89 1.56", "S -0.01 3.83 -1.50", "Mo 1.65 4.79 0.01", "S 3.30 3.81 1.52", "S 3.30 3.81 -1.51", "Mo 0.00 -3.82 0.00", "Mo -1.64 -0.97 0.02", "S 0.01 -1.93 1.52", "S -0.01 -1.91 -1.52", "Mo 1.65 -1.00 -0.01", "S 3.31 -1.93 1.51", "S 3.31 -1.92 -1.53", "S -3.31 -1.92 1.52", "S -3.29 -1.90 -1.52", "Mo -3.31 1.92 0.02", "S -1.76 0.89 1.67", "S -1.62 0.97 -1.47"], "deepest_minimum": ["Ir 0.58 -0.34 1.48", "Mo 3.35 1.99 0.07", "S -3.31 3.85 1.54", "S -3.27 3.77 -1.49", "Mo 0.02 2.11 0.21", "S 1.73 1.57 1.90", "S 1.66 1.03 -1.37", "Mo -1.65 4.81 0.01", "S -0.02 4.04 1.60", "S 0.00 3.84 -1.47", "Mo 1.65 4.84 0.01", "S 3.36 3.94 1.52", "S 3.30 3.84 -1.51", "Mo -0.05 -3.89 0.07", "Mo -1.82 -1.07 0.21", "S -0.49 -2.28 1.90", "S -0.06 -1.96 -1.37", "Mo 1.86 -1.07 -0.19", "S 3.42 -1.97 1.40", "S 3.51 -2.03 -1.71", "S -3.51 -2.00 1.60", "S -3.33 -1.92 -1.47", "Mo -3.30 1.91 0.07", "S -1.71 0.99 1.68", "S -1.58 0.92 -1.30"], "top_of_the_path": ["Ir -0.29 1.73 0.98", "Mo 3.46 1.75 -0.14", "S -3.31 3.84 1.58", "S -3.31 3.77 -1.43", "Mo 0.80 2.37 -0.87", "S 1.81 0.88 1.48", "S 2.03 0.64 -1.79", "Mo -1.70 4.87 0.00", "S 0.02 3.99 1.48", "S -0.08 4.30 -1.79", "Mo 1.59 4.98 -0.14", "S 3.22 3.77 1.35", "S 3.19 3.75 -1.61", "Mo -0.02 -3.81 0.05", "Mo -1.72 -0.99 0.14", "S 0.02 -1.93 1.58", "S -0.04 -1.89 -1.43", "Mo 1.72 -1.05 0.00", "S 3.36 -1.95 1.54", "S 3.37 -2.01 -1.49", "S -3.41 -2.00 1.57", "S -3.32 -1.91 -1.44", "Mo -3.36 1.87 0.14", "S -2.11 0.68 1.91", "S -1.65 0.95 -1.34"]}, "run_times": ["relaxation with r²SCAN+rVV10 in our DFT code (3 atoms): 6 s on 8 vCPUs (AMD EPYC).", "starting structures, relaxed by the learned potential PET-MAD-S 1.6 (81 atoms): 59 s on 4 vCPUs (AMD EPYC).", "r²SCAN+rVV10 relaxations in our DFT code, with searches for lower electronic states, 12 runs (81 to 82 atoms): 165 to 1,072 s each on 16 vCPUs (AMD EPYC, Intel Xeon).", "a search for resting places and paths, by the learned potential PET-MAD-S 1.6 (82 atoms): 831 s on 8 vCPUs (Intel Xeon).", "r²SCAN+rVV10 climbing elastic band in our DFT code, with a search for lower electronic states at its top, 6 runs (82 atoms): 957 to 1,438 s each on 16 vCPUs (AMD EPYC).", "single points in our DFT code, with searches for lower electronic states, by r²SCAN+rVV10, rev-vdW-DF2, RPBE, 6 runs (1 to 82 atoms): 139 to 1,299 s each on 16 vCPUs (AMD EPYC, AMD EPYC 9755).", "HSE06+rVV10 single point in our DFT code, started from r²SCAN+rVV10's, with searches for lower electronic states, 5 runs (1 to 82 atoms): 32 to 53 s each on one H200.", "single points in our DFT code, with searches for lower electronic states, by r²SCAN+rVV10 (81 atoms): 366 s on 16 vCPUs (AMD EPYC).", "r²SCAN+rVV10 relaxation of the solid metal in our DFT code (1 atoms): 9 s on 8 vCPUs (AMD EPYC)."]}